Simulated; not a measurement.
{"formula": "CrRh3", "space_group": "Pm-3m", "property": "vacancy", "of": {"defect": "Rh vacancy", "charge": 0}, "method": {"name": "r²SCAN supercell, relaxed in a fixed cell", "program": "dft", "known_error": "In 25 pure metals the vacancy's energy was 0.3 eV from the measured one on average and up to 1.1 eV off; no alloy or metallic compound was checked, and of magnetic compounds only two oxides, whose O vacancies were 0.3 and 0.9 eV too high."}, "notes": ["It is in an antiferromagnetic supercell of 48 atoms that repeats every 9.3 Å.", "In the compound the chemical potential of Rh is at most its element's, and wherever it is lower, the vacancy costs less by as much.", "The remaining notes are on the crystal's structure and ground state.", "r²SCAN can give a metal moments that are too large, or that the real one lacks, and can choose the wrong order."], "values": {"formation_energy_with_its_atom_put_in_its_element_eV": 2.12, "the_same_with_no_atom_moved_eV": 2.2, "element_as": "fcc Rh (space group Fm-3m)", "change_of_net_moment_muB": 0.0}, "structure": {"cell": {"a": 3.784}, "sites": [["Cr", "1a", 0, 0, 0], ["Rh", "3c", 0, 0.5, 0.5]], "relaxed_in": "r²SCAN", "starting_structure": "a calculated one from the Materials Project"}, "ground_state": {"method": "r²SCAN", "program": "dft", "energy_above_hull_meV_per_atom": 0, "magnetic_order": "antiferromagnetic"}, "notes_on_the_results": {"notes": ["Relaxing moves the nearest atoms: 4 Cr by 0.05 Å inwards on average; 8 Rh by 0.02 Å inwards on average.", "A learned potential (PET-OMat) gave DFT its first guess, and found no other low minimum by pushing the atoms around this vacancy.", "The remaining notes are on the crystal's structure and ground state.", "An estimate puts this formula's other structure higher. It rests on a stored DFT result in the DFT code's r²SCAN."]}, "run_times": {"this_property": ["The learned potential PET-OMat, relaxations of a supercell with a vacancy (47 atoms, 1 defect position): 21 s on 16 vCPUs (AMD EPYC).", "r²SCAN relaxation in a fixed cell, 2 runs (3×3×3 k-mesh, spin-polarised, 4 steps): 75 s (48 atoms) and 83 s (47 atoms) on 16 vCPUs (AMD EPYC).", "r²SCAN single point, 3 runs (spin-polarised): from 54 s (47 atoms, 3×3×3 k-mesh) to 5.7 min (47 atoms, 240 k-points) on 16 vCPUs (AMD EPYC), summing to 8.0 min.", "r²SCAN single point (8 atoms, 162 k-points, spin-polarised): 12 s on 4 vCPUs (AMD EPYC).", "Together these used 2.9 vCPU-hours.", "Its runs, timed or not, include those on the perfect crystal, but not any shared ones behind its element's energy."]}}